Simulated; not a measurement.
{"formula": "Sr3Ag2Bi3", "space_group": "Cmcm", "property": "relaxed structure and formation energy", "method": {"name": "r²SCAN+rVV10", "program": "our DFT code"}, "notes": ["A learned potential took the relaxation's first steps, and DFT finished it. No distortion of lower symmetry was looked for, except any that an order of spins or orbitals brings, so the crystal may be unstable against one.", "The values with spin–orbit coupling rest on a further run, with no atom moved. All the others leave it out. In our tests on six compounds, our DFT code and VASP differed by 0.01 eV per atom on average in the coupling's effect on the formation energy.", "The hull is built from a list of measured and predicted phases of these elements, in the same method. Most of those were relaxed by a learned potential and then loosely by DFT, which in a few left the potential's cell as it was.", "In our tests the cohesive energies of 22 transition metals missed by 0.4 eV per atom on average, and a compound carries its elements' errors in proportion.", "Without spin–orbit coupling, which lowers free atoms of Tl, Pb, Bi and Po, the cohesive energy is too high.", "The states at the Fermi level are averaged over about 0.1 eV.", "A label such as Sr1 counts that element's sites, in the structure's order.", "The formation energy is relative to fcc Sr (ferromagnetic in r²SCAN+rVV10, unlike the real metal; the moments lower that metal by about 8 meV per Sr atom), fcc Ag and rhombohedral Bi.", "Our list of phases has no other structure of this formula, so none was compared."], "structure": {"cell": {"a": 4.825, "b": 12.367, "c": 16.538}, "sites": [["Sr", "4c", 0, 0.1534, 0.25], ["Sr", "8f", 0, 0.4185, 0.1028], ["Ag", "8f", 0, 0.2725, 0.6038], ["Bi", "4c", 0, 0.8615, 0.25], ["Bi", "8f", 0, 0.1265, 0.0463]], "relaxed_in": "r²SCAN+rVV10", "before_relaxation": {"source": "a calculated one from the Alexandria database", "space_group": "Cmcm", "cell": {"a": 4.909, "b": 12.496, "c": 16.778}, "sites": [["Sr", "4c", 0, 0.1537, 0.25], ["Sr", "8f", 0, 0.4175, 0.1033], ["Ag", "8f", 0, 0.2748, 0.605], ["Bi", "4c", 0, 0.8619, 0.25], ["Bi", "8f", 0, 0.1269, 0.0449]]}}, "values": {"formation_energy_eV_per_atom": -0.724, "energy_above_hull_meV_per_atom": 66, "cohesive_energy_eV_per_atom": 3.2, "band_gap_eV": 0.0, "states_at_fermi_level_per_eV_per_atom": 0.3, "unenhanced_sommerfeld_coefficient_mJ_per_K2_per_mol_of_atoms": 0.71, "density_g_per_cm3": 7.44, "volume_Å3_per_atom": 30.84, "magnetic_order": "none", "formation_energy_with_spin_orbit_eV_per_atom": -0.714, "band_gap_with_spin_orbit_eV": 0.0, "states_at_fermi_level_with_spin_orbit_per_eV_per_atom": 0.3, "dimensions_of_bonding": 3, "is_polar": false, "nearest_neighbours_Å": {"Ag–Bi": 2.88, "Sr–Ag": 3.38, "Sr–Bi": 3.38}, "neighbours": {"Sr1": "5 Bi (2 at 3.38, 2 at 3.53 and 1 at 3.61 Å), 4 Ag at 3.54 Å and 2 Sr at 4.08 Å", "Sr2": "4 Ag (2 at 3.38, 1 at 3.82 and 1 at 3.86 Å), 7 Bi at 3.49 to 3.73 Å and 2 Sr at 3.95 and 4.08 Å", "Ag": "4 Bi (2 at 2.88, 1 at 2.93 and 1 at 3.07 Å) and 6 Sr at 3.38 to 3.86 Å", "Bi1": "2 Ag at 2.93 Å (111° apart) and 7 Sr (4 at 3.50, 2 at 3.53 and 1 at 3.61 Å)", "Bi2": "3 Ag (2 at 2.88 and 1 at 3.07 Å), 6 Sr at 3.38 to 3.73 Å and 1 Bi at 3.48 Å"}, "lowest_mixture_of_other_formulas": [{"formula": "SrAgBi", "space_group": "P6_3/mmc", "share_of_atoms": 0.75, "formation_energy_eV_per_atom": -0.714, "structure_is_from": "the Materials Project"}, {"formula": "Sr11Bi10", "space_group": "I4/mmm", "share_of_atoms": 0.202, "formation_energy_eV_per_atom": -1.06, "structure_is_from": "the Materials Project"}, {"formula": "Sr2Bi3", "space_group": "Pnna", "share_of_atoms": 0.048, "formation_energy_eV_per_atom": -0.855, "structure_is_from": "the Materials Project"}], "energy_above_that_mixture_meV_per_atom": 66}, "notes_on_the_results": {"notes": ["No lower state came from starting with parallel or opposed spins."], "on_the_method": {"known_error": "On compounds with a large volume per atom in our tests, it missed measured formation enthalpies by 0.06 eV per atom and volumes by 1.7% on average. Its competing phases and elements may have used any of our builds. Put on one zero, their energies agreed within 0.13 meV per atom in nine of ten, but about one magnetic run in fifty ended in another state."}}, "run_times": {"relaxation_and_ground_state": ["The learned potential PET-MAD, first guess at the structure, which DFT may not use (16 atoms): 16 s on 4 vCPUs (AMD EPYC).", "Our DFT code, r²SCAN+rVV10 single point (16 atoms, 24 k-points, spin-polarised): 35 s on 4 vCPUs (Intel Xeon).", "Our DFT code, r²SCAN+rVV10 single point, 9 runs: from 9 s (16 atoms, 80 k-points, light settings) to 74 s (32 atoms, 40 k-points, spin-polarised, light settings) on 16 vCPUs (Intel Xeon), summing to 4.4 min.", "Our DFT code, r²SCAN+rVV10 relaxation (16 atoms, 96 k-points, 6 steps): 26 s on 16 vCPUs (Intel Xeon).", "Our DFT code, r²SCAN+rVV10 single point with band energies (16 atoms, 96 k-points, bands at 112 k-points): 49 s on 16 vCPUs (Intel Xeon).", "Our DFT code, r²SCAN+rVV10 single point with density of states (16 atoms, 54 k-points, 432-point k-mesh for the density of states): 19 s on 16 vCPUs (Intel Xeon).", "Our DFT code, r²SCAN+rVV10+SOC single point with density of states (16 atoms, 54 k-points, 432-point k-mesh for the density of states): 2.4 min on 16 vCPUs (Intel Xeon).", "Together these used 2.3 vCPU-hours."]}}